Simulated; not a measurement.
{"title": "SiH₄(g) + Cl* → H* + SiH₃Cl(g), at a surface Si atom on Cl-covered Si(001)-2×1", "sort": "exchange with a surface group", "process": "epitaxy on Si from the vapour, or its doping, pretreatment or contamination", "equation": "SiH₄(g) + Cl* → H* + SiH₃Cl(g)", "surface": "Cl-covered Si(001)-2×1: rows of dimers, eight to a cell. Each dangling bond bears Cl. The site is a surface Si atom. In the equation, * marks a group on the surface.", "molecules": ["silane"], "series": [{"series": "exchange with a surface group, as the reaction changes (crystal: Si; face: (001)-2×1; cover of the other sites: Cl; at a surface Si atom)", "what_changes": "the reaction", "here": "SiH₄(g) + Cl* → H* + SiH₃Cl(g)"}, {"series": "exchange with a surface group, as the crystal changes (reaction: SiH₄(g) + Cl* → H* + SiH₃Cl(g); face: (001)-2×1; cover of the other sites: Cl)", "what_changes": "the crystal", "here": "Si, at a surface Si atom"}, {"series": "exchange with a surface group, as the crystal changes (reaction: SiH₄(g) + Cl* → H* + SiH₃Cl(g); face: (001)-2×1; cover of the other sites: Cl; strain: that of growth on Si; at a surface Si atom)", "what_changes": "the crystal", "here": "Si"}, {"series": "exchange with a surface group, as the face changes (reaction: SiH₄(g) + Cl* → H* + SiH₃Cl(g); crystal: Si; cover of the other sites: Cl)", "what_changes": "the face", "here": "(001)-2×1, at a surface Si atom"}, {"series": "exchange with a surface group, as the site's atoms change (reaction: SiH₄(g) + Cl* → H* + SiH₃Cl(g); crystal: Si; face: (001)-2×1; cover of the other sites: Cl)", "what_changes": "the site's atoms", "here": "at a surface Si atom"}, {"series": "exchange with a surface group, as the strain changes (reaction: SiH₄(g) + Cl* → H* + SiH₃Cl(g); crystal: Si; face: (001)-2×1; cover of the other sites: Cl; at a surface Si atom)", "what_changes": "the strain", "here": "none"}, {"series": "exchange with a surface group, as a guest atom changes (reaction: SiH₄(g) + Cl* → H* + SiH₃Cl(g); crystal: Si; face: (001)-2×1; cover of the other sites: Cl; at a surface Si atom)", "what_changes": "a guest atom", "here": "none"}], "method": {"slab": "The slab has 7 atomic layers, and was built at the bulk's r²SCAN+rVV10 lattice constants. Its lowest two layers are held, as is the underside's ending of H. The top's reconstruction and cover were chosen, and weren't tested against others. For this record DFT relaxed all but the 64 held atoms of the slab's 160 (Si₁₁₂H₃₂Cl₁₆), in a periodic cell of 15.37 by 15.37 Å at 90° (2.36 nm²) that is 27.5 Å high.", "dft": "Plane-wave PAW DFT in our DFT code, with a cutoff of 510 eV (around which the plane waves fade out), the single k-point (0.25, 0.25), Gaussian smearing of 0.02 eV and a dipole correction. Each gas is one molecule in a box, at the same cutoff. Structures were converged on r²SCAN+rVV10's own forces, to 0.03 eV/Å unless a doubt says otherwise, by our optimiser, in which a learned potential only chooses the next point. Each energy is then a single point with a search for lower electronic states, magnetic ones included. The values in HSE06-D3(BJ), rev-vdW-DF2, RPBE and ωB97M-V are such single points on r²SCAN+rVV10's structures, and not those methods' own minima or saddles. RPBE has no dispersion term, so can put a state that dispersion binds, as it does a large adsorbed molecule, far too high. The values on a finer k-mesh are single points on the same structures. VASP 6.6.1 repeated r²SCAN+rVV10's single points, with its own PAW datasets and a cutoff of 600 eV.", "search": "Paths were searched with the potential PET-MAD (PET-MAD-S 1.6, learned from r²SCAN without spin), with D3(BJ) added. From 1 choice of reacting atoms it relaxed 112 poses with the bonds half made, tried to climb from 16 of them to saddles, and drove the bonds from 10 other starts, and found 10 paths, repeats included. 2 of the lowest paths were then tried in DFT. The record gives one that runs downhill from the gas if there is one, and otherwise the lowest, preferring those without side reactions. Each saddle has a negative curvature in DFT, and was followed down on both sides. A lower path, or another reaction altogether, may exist. Any barrier between the gas and the path's start wasn't searched for in DFT.", "clusters": "A value “on a cluster” is the slab's in ωB97M-V, plus the named method's less ωB97M-V's on H13ClSi5, which is cut from each structure around the reacting atoms, with H on its 9 cut bonds. A gas is its own cluster. Those runs are our DFT code's, all-electron and scalar-relativistic, with the functionals in x2c-TZVPPall with added diffuse functions, and with no counterpoise correction. CCSD(T) is on restricted Hartree–Fock orbitals, with a frozen core and frozen natural orbitals, in x2c-TZVPPall, and MP2 adds the step to x2c-QZVPPall with diffuse functions, without extrapolating. Whatever the cluster leaves out, such as most of a molecule's binding by dispersion, stays the hybrid's. As a test of the cut, the change from r²SCAN+rVV10 to ωB97M-V in the barrier differs by 0.08 eV between cluster and slab, or 5% of that value.", "zero_point_terms": "They are harmonic, from the vibrations of 10 atoms at and around the reacting bonds, with all the others held. Each is for r²SCAN+rVV10's own states, and needn't suit a method whose value is between others.", "warnings": "The optimiser's points go through the program's interface for dynamics, which can warn of a trajectory's energy whenever the search jumps to an unrelated structure. A real change of electronic state at a given structure shows against its single point, and is then listed as a doubt."}, "known_errors": ["This sort of step hasn't been checked against measurements. Where 17 of our saddles' energies from the gas were set against experiments, mostly for small molecules on silicon and metals, r²SCAN+rVV10 was off by 0.38 eV on average (70% of their mean size), and too low in 16. On the same structures the error was 0.30 eV (55%) in rev-vdW-DF2, 0.28 eV (51%) in RPBE.", "In 94 random steps of this kind, a second search with two to four times the tries found a path more than 0.1 eV lower, or one with no barrier, in 6, where barriers averaged 1.0 eV. Six slower ones hadn't ended, and neither search can find a mechanism that wasn't among its routes.", "On our structures, mostly of non-metals, VASP's single points repeated 133 of r²SCAN+rVV10's barriers to 0.008 eV on average (1% of their mean size), and 159 reaction energies to 0.012 eV (1%). A finer k-mesh moved such values by under 0.01 eV on average (under 1%), and by 0.17 eV at most.", "Energies are electronic ones, extrapolated to no smearing, with no zero-point, thermal or entropy terms and no spin–orbit coupling. They hold for this slab and coverage, and the slab's size wasn't varied for this case."], "doubts": ["Some of these results are doubtful; see the notes after them."], "reacting_bonds": {"site_and_mechanism": "the two bonds swap partners", "bonds_to_form": ["H162–Si11", "Si161–Cl159"], "bonds_to_break": ["H162–Si161", "Si11–Cl159"]}, "outcome": "One saddle was found on the path.", "values": [{"quantity": "barrier", "definition": "The energy of the saddle less that of the path's start.", "eV": {"r²SCAN+rVV10": 1.57, "CCSD(T) on a cluster": 1.72, "HSE06-D3(BJ)": 1.53, "rev-vdW-DF2": 1.49, "RPBE": 2.05, "ωB97M-V": 1.65, "r²SCAN+rVV10 on a finer k-mesh": 1.57, "r²SCAN+rVV10 in VASP": 1.6}, "agreement": "The slab's 4 methods with dispersion span 0.16 eV, or 10% of r²SCAN+rVV10's value.", "zero_point_term_to_add_eV": {"r²SCAN+rVV10": 0.01}}, {"quantity": "saddle's energy from the gas", "definition": "The energy of the saddle less that of the reactants apart. It's negative where the saddle lies below the gas's level.", "eV": {"r²SCAN+rVV10": 1.44, "CCSD(T) on a cluster": 1.57, "HSE06-D3(BJ)": 1.36, "rev-vdW-DF2": 1.36, "RPBE": 2.13, "ωB97M-V": 1.5, "r²SCAN+rVV10 on a finer k-mesh": 1.44, "r²SCAN+rVV10 in VASP": 1.46}, "agreement": "The slab's 4 methods with dispersion agree on the sign, and span 0.14 eV, or 10% of r²SCAN+rVV10's value. RPBE, without dispersion, has the same sign as r²SCAN+rVV10.", "zero_point_term_to_add_eV": {"r²SCAN+rVV10": 0.04}}, {"quantity": "reverse barrier", "definition": "The energy of the saddle less that of the path's end.", "eV": {"r²SCAN+rVV10": 1.37, "CCSD(T) on a cluster": 1.65, "HSE06-D3(BJ)": 1.35, "rev-vdW-DF2": 1.25, "RPBE": 1.29, "ωB97M-V": 1.58, "r²SCAN+rVV10 on a finer k-mesh": 1.37, "r²SCAN+rVV10 in VASP": 1.39}, "agreement": "The slab's 4 methods with dispersion span 0.33 eV, or 24% of r²SCAN+rVV10's value.", "zero_point_term_to_add_eV": {"r²SCAN+rVV10": -0.03}}, {"quantity": "largest rise", "definition": "Each method's own largest rise from one state to a later one, between the reactants and the products, among the states that it calculated. In r²SCAN+rVV10 it's from the path's start to the saddle.", "eV": {"r²SCAN+rVV10": 1.57, "CCSD(T) on a cluster": 1.72, "HSE06-D3(BJ)": 1.53, "rev-vdW-DF2": 1.49, "RPBE": 2.13, "ωB97M-V": 1.65, "r²SCAN+rVV10 on a finer k-mesh": 1.57, "r²SCAN+rVV10 in VASP": 1.6}, "agreement": "The slab's 4 methods with dispersion span 0.16 eV, or 10% of r²SCAN+rVV10's value.", "zero_point_term_to_add_eV": {"r²SCAN+rVV10": 0.01}}, {"quantity": "adsorption energy", "definition": "The energy of the path's start less that of the reactants apart. It's negative where the gas binds, before it reacts. Only places near the reacting sites were searched.", "eV": {"r²SCAN+rVV10": -0.13, "CCSD(T) on a cluster": -0.15, "HSE06-D3(BJ)": -0.18, "rev-vdW-DF2": -0.13, "RPBE": 0.08, "ωB97M-V": -0.16, "r²SCAN+rVV10 on a finer k-mesh": -0.13, "r²SCAN+rVV10 in VASP": -0.14}, "agreement": "The slab's 4 methods with dispersion agree on the sign, and span 0.05 eV, or 38% of r²SCAN+rVV10's value. RPBE, without dispersion, has the opposite sign to r²SCAN+rVV10.", "zero_point_term_to_add_eV": {"r²SCAN+rVV10": 0.03}}, {"quantity": "reaction energy", "definition": "The energy of the products apart less that of the reactants apart. It's negative where the step releases energy. The surface after was relaxed from this path's end, and may not be in its lowest form.", "eV": {"r²SCAN+rVV10": -0.01, "CCSD(T) on a cluster": -0.03, "HSE06-D3(BJ)": 0.03, "rev-vdW-DF2": 0.01, "RPBE": -0.19, "ωB97M-V": -0.02, "r²SCAN+rVV10 on a finer k-mesh": -0.01, "r²SCAN+rVV10 in VASP": -0.01}, "agreement": "The slab's 4 methods with dispersion lie on both sides of zero, and span 0.05 eV.", "zero_point_term_to_add_eV": {"r²SCAN+rVV10": 0.03}}, {"quantity": "reaction energy before anything leaves", "definition": "The energy of the path's end less that of the reactants apart.", "eV": {"r²SCAN+rVV10": 0.07, "CCSD(T) on a cluster": -0.08, "HSE06-D3(BJ)": 0.01, "rev-vdW-DF2": 0.11, "RPBE": 0.84, "ωB97M-V": -0.09, "r²SCAN+rVV10 on a finer k-mesh": 0.07, "r²SCAN+rVV10 in VASP": 0.07}, "agreement": "The slab's 4 methods with dispersion disagree on the sign, and span 0.20 eV. RPBE, without dispersion, has the same sign as r²SCAN+rVV10. CCSD(T) on a cluster has the opposite sign to r²SCAN+rVV10.", "zero_point_term_to_add_eV": {"r²SCAN+rVV10": 0.07}}, {"quantity": "desorption energy of what leaves", "definition": "The energy of the products apart less that of the path's end. It includes the surface's relaxation afterwards, and no barrier to it was searched for.", "eV": {"r²SCAN+rVV10": -0.08, "CCSD(T) on a cluster": 0.05, "HSE06-D3(BJ)": 0.02, "rev-vdW-DF2": -0.1, "RPBE": -1.03, "ωB97M-V": 0.07, "r²SCAN+rVV10 on a finer k-mesh": -0.08, "r²SCAN+rVV10 in VASP": -0.07}, "agreement": "The slab's 4 methods with dispersion disagree on the sign, and span 0.17 eV. RPBE, without dispersion, has the same sign as r²SCAN+rVV10. CCSD(T) on a cluster has the opposite sign to r²SCAN+rVV10.", "zero_point_term_to_add_eV": {"r²SCAN+rVV10": -0.04}}], "rate_constants": {"about": "log₁₀ of rates in s⁻¹ over one saddle at one site, by harmonic transition-state theory. Each takes its method's energies, and r²SCAN+rVV10's quantum vibrations of the atoms that the zero-point terms cover, with those under 50 cm⁻¹ raised to that. The spread is that of the methods with dispersion. It isn't the whole error, since tunnelling, other paths, anharmonic motion and the other atoms' entropy are left out. None is given where a barrier is too low for the theory, or from a molecule that the method binds by under 3kT. They haven't been checked against measurements, and aren't rates of growth or etching.", "tables": [{"of": "From the gas over the saddle. It's for a free site and an ideal gas at 1 Torr, and holds while adsorbed molecules mostly desorb again. None is given where they would mostly fill the site.", "rates": [{"celsius": 400, "log10_per_second": {"r²SCAN+rVV10": -8.3, "CCSD(T) on a cluster": -9.3, "HSE06-D3(BJ)": -7.7, "rev-vdW-DF2": -7.8, "RPBE": -13.5, "ωB97M-V": -8.8}, "spread_in_decades": 1.6}, {"celsius": 600, "log10_per_second": {"r²SCAN+rVV10": -5.7, "CCSD(T) on a cluster": -6.4, "HSE06-D3(BJ)": -5.2, "rev-vdW-DF2": -5.2, "RPBE": -9.7, "ωB97M-V": -6.0}, "spread_in_decades": 1.2}, {"celsius": 800, "log10_per_second": {"r²SCAN+rVV10": -4.0, "CCSD(T) on a cluster": -4.6, "HSE06-D3(BJ)": -3.6, "rev-vdW-DF2": -3.6, "RPBE": -7.2, "ωB97M-V": -4.2}, "spread_in_decades": 1.0}, {"celsius": 1000, "log10_per_second": {"r²SCAN+rVV10": -2.8, "CCSD(T) on a cluster": -3.3, "HSE06-D3(BJ)": -2.5, "rev-vdW-DF2": -2.5, "RPBE": -5.5, "ωB97M-V": -3.0}, "spread_in_decades": 0.8}]}]}, "states": {"about": "All of these are r²SCAN+rVV10's, unless a key names another method. An atom's number is its place in the cell, and a bonded neighbour is any atom within about 1.3 times the sum of the covalent radii, which at a saddle can be a mere contact. Energies count from the surface before the step, with any arriving gas far away. An imaginary wavenumber is from DFT's curvature along a direction that the optimiser's model gave, so its size is a lower limit. Stiff vibrations are the harmonic ones above 1300 cm⁻¹, of the atoms around the reacting bonds alone. Bader's charges are left out where their basins were doubtful, and on a slab with covalent bonds between like atoms, where their signs can mislead. Löwdin's are on another scale, and are too positive by the electrons that their orbitals miss, as their mean shows. A slab's gap and edges are those of the whole thin slab at its k-points, surface states and underside included, so they aren't the material's own. Those points omit Γ, so they can overstate even the slab's gap, and serve only to compare states. Where a molecule has no bound empty level, its LUMO is a state of its box. The dipole is the whole cell's, and is positive where its positive end is on top.", "in_order": [{"state": "the surface before the step", "is": "a minimum", "lengths_Å": {"Si11–Cl159": 2.06}, "bonded_neighbours_Å": {"Si11": "Cl159 2.06, Si23 2.36, Si27 2.36, Si12 2.42", "Cl159": "Si11 2.06"}, "loewdin_charges_e": {"Si11": 0.37, "Cl159": -0.2, "mean of all atoms": 0.04}, "gap_eV": {"r²SCAN+rVV10": 1.84, "HSE06-D3(BJ)": 2.3}, "band_edges_from_the_vacuum_eV": {"r²SCAN+rVV10": {"highest_filled": -6.37, "lowest_empty": -4.54}, "HSE06-D3(BJ)": {"highest_filled": -6.71, "lowest_empty": -4.41}}, "dipole_e_Å": -1.19}, {"state": "the arriving gas", "is": "a molecule of SiH₄", "lengths_Å": {"H162–Si161": 1.48}, "stiff_vibrations_per_cm": [2237, 2242, 2243, 2244], "bonded_neighbours_Å": {"Si161": "H164 1.48, H163 1.48, H162 1.48, H165 1.48", "H162": "Si161 1.48"}, "loewdin_charges_e": {"Si161": 0.56, "H162": -0.08, "mean of all atoms": 0.05}, "homo_lumo_gap_eV": {"r²SCAN+rVV10": 8.81, "HSE06-D3(BJ)": 9.0}}, {"state": "the path's start", "is": "a minimum", "energy_eV": -0.13, "lengths_Å": {"H162–Si11": 4.67, "Si161–Cl159": 3.65, "H162–Si161": 1.48, "Si11–Cl159": 2.06}, "stiff_vibrations_per_cm": [2231, 2235, 2237, 2251], "bonded_neighbours_Å": {"Si11": "Cl159 2.06, Si27 2.35, Si23 2.35, Si12 2.42", "Cl159": "Si11 2.06", "Si161": "H162 1.48, H163 1.48, H165 1.48, H164 1.48", "H162": "Si161 1.48"}, "loewdin_charges_e": {"Si11": 0.37, "Cl159": -0.19, "Si161": 0.54, "H162": -0.09, "mean of all atoms": 0.04}, "gap_eV": {"r²SCAN+rVV10": 1.83, "HSE06-D3(BJ)": 2.3}, "dipole_e_Å": -1.21}, {"state": "the saddle", "is": "a saddle", "energy_eV": 1.44, "lengths_Å": {"H162–Si11": 1.62, "Si161–Cl159": 2.46, "H162–Si161": 1.71, "Si11–Cl159": 2.42}, "angles_deg": {"Si161–H162–Si11": 135, "Cl159–Si11–H162": 74, "H162–Si161–Cl159": 72, "Si11–Cl159–Si161": 78}, "imaginary_wavenumber_per_cm": 319, "stiff_vibrations_per_cm": [1672, 2186, 2238, 2286], "bonded_neighbours_Å": {"Si11": "H162 1.62, Si23 2.34, Si27 2.36, Si12 2.45, Cl159 2.42", "Cl159": "Si11 2.42, Si161 2.46", "Si161": "H163 1.47, H164 1.48, H165 1.49, H162 1.71, Cl159 2.46", "H162": "Si11 1.62, Si161 1.71"}, "loewdin_charges_e": {"Si11": 0.34, "Cl159": -0.3, "Si161": 0.73, "H162": -0.12, "mean of all atoms": 0.04}, "gap_eV": {"r²SCAN+rVV10": 1.79, "HSE06-D3(BJ)": 2.26}, "dipole_e_Å": -0.96}, {"state": "the path's end", "is": "a minimum", "energy_eV": 0.07, "lengths_Å": {"H162–Si11": 1.48, "Si161–Cl159": 2.07, "H162–Si161": 2.97, "Si11–Cl159": 3.43}, "stiff_vibrations_per_cm": [2209, 2251, 2268, 2271], "bonded_neighbours_Å": {"Si11": "H162 1.48, Si27 2.35, Si23 2.36, Si12 2.39", "Cl159": "Si161 2.07", "Si161": "H164 1.48, H163 1.48, H165 1.48, Cl159 2.07", "H162": "Si11 1.48"}, "loewdin_charges_e": {"Si11": 0.17, "Cl159": -0.25, "Si161": 0.76, "H162": -0.05, "mean of all atoms": 0.04}, "gap_eV": {"r²SCAN+rVV10": 1.85, "HSE06-D3(BJ)": 2.31}, "dipole_e_Å": -0.88}, {"state": "the surface after the step", "is": "a minimum", "lengths_Å": {"H162–Si11": 1.49}, "stiff_vibrations_per_cm": [2190], "bonded_neighbours_Å": {"Si11": "H162 1.49, Si27 2.36, Si23 2.36, Si12 2.41", "H162": "Si11 1.49"}, "loewdin_charges_e": {"Si11": 0.16, "H162": -0.01, "mean of all atoms": 0.04}, "gap_eV": {"r²SCAN+rVV10": 1.84, "HSE06-D3(BJ)": 2.31}, "band_edges_from_the_vacuum_eV": {"r²SCAN+rVV10": {"highest_filled": -6.34, "lowest_empty": -4.5}, "HSE06-D3(BJ)": {"highest_filled": -6.67, "lowest_empty": -4.36}}, "dipole_e_Å": -1.14}, {"state": "the leaving gas", "is": "a molecule of SiH₃Cl", "lengths_Å": {"Si161–Cl159": 2.05}, "stiff_vibrations_per_cm": [2247, 2256, 2257], "bonded_neighbours_Å": {"Cl159": "Si161 2.05", "Si161": "H165 1.48, H164 1.48, H163 1.48, Cl159 2.05"}, "loewdin_charges_e": {"Cl159": -0.26, "Si161": 0.8, "mean of all atoms": 0.06}, "homo_lumo_gap_eV": {"r²SCAN+rVV10": 7.31, "HSE06-D3(BJ)": 7.88}}]}, "structures": {"about": "Positions in Å of the reacting groups and the atoms that hold them, with the vacuum along +z. The slab is periodic in its plane, so two bonded atoms may be printed a cell apart. The minima and saddles are r²SCAN+rVV10's.", "the path's start": "Si11 8.40 7.69 14.98; Si12 10.82 7.69 14.98; Si23 7.78 5.76 13.77; Si27 7.78 9.61 13.76; Cl159 7.67 7.70 16.91; Si161 8.99 6.29 20.01; H162 9.77 5.63 18.94; H163 9.22 7.75 19.97; H164 7.55 6.01 19.82; H165 9.42 5.77 21.33", "the saddle": "Si11 8.37 7.66 14.98; Si12 10.81 7.70 14.94; Si23 7.80 5.76 13.73; Si27 7.81 9.61 13.76; Cl159 6.18 7.77 16.02; Si161 7.63 7.32 17.95; H162 8.61 7.32 16.54; H163 7.79 8.74 18.30; H164 6.41 6.68 18.50; H165 8.77 6.51 18.46", "the path's end": "Si11 8.47 7.72 14.99; Si12 10.86 7.70 14.95; Si23 7.80 5.77 13.84; Si27 7.80 9.60 13.76; Cl159 5.85 6.08 16.49; Si161 6.18 6.75 18.43; H162 8.09 7.82 16.43; H163 6.25 8.22 18.39; H164 5.06 6.27 19.25; H165 7.47 6.16 18.86"}, "notes_on_the_results": {"doubts": ["The products apart lie below the path's end, so the surface or the molecule has rearranged, and the desorption energy is no plain binding energy."]}, "run_times": ["relaxations with the learned potential PET-MAD and D3(BJ) (160 atoms): 26 s on 8 vCPUs (AMD EPYC).", "search for the step's paths with the learned potential PET-MAD and D3(BJ) (165 atoms): 3,085 s on 16 vCPUs (AMD EPYC).", "r²SCAN+rVV10 relaxation in our DFT code, with the learned potential PET-MAD choosing the steps, 3 runs (160 to 165 atoms): 49 to 89 s each on 16 vCPUs (AMD EPYC).", "r²SCAN+rVV10 single point in our DFT code, with a search for lower electronic states, 6 runs (160 to 165 atoms): 121 to 177 s each on 16 vCPUs (AMD EPYC).", "r²SCAN+rVV10 relaxation of a molecule in our DFT code, with the learned potential PET-MAD choosing the steps, 2 runs (5 atoms): 19 to 31 s each on 8 vCPUs (AMD EPYC).", "r²SCAN+rVV10 single point of a molecule in our DFT code, with a search for lower electronic states, 4 runs (5 atoms): 20 to 28 s each on 8 vCPUs (AMD EPYC).", "r²SCAN+rVV10 search for saddles and their ends in our DFT code, with the learned potential PET-MAD choosing the steps (165 atoms): 963 s on 16 vCPUs (AMD EPYC).", "rev-vdW-DF2 single point of a molecule in our DFT code, with a search for lower electronic states, 2 runs (5 atoms): 10 to 18 s each on 8 vCPUs (AMD EPYC).", "RPBE single point of a molecule in our DFT code, with a search for lower electronic states, 2 runs (5 atoms): 6 to 10 s each on 8 vCPUs (AMD EPYC).", "HSE06-D3(BJ) single point of a molecule in our DFT code, with a search for lower electronic states, 2 runs (5 atoms): 15 to 19 s each on 8 vCPUs (AMD EPYC).", "ωB97M-V single point of a molecule in our DFT code, with a search for lower electronic states, 2 runs (5 atoms): 37 to 67 s each on 8 vCPUs (AMD EPYC).", "rev-vdW-DF2 single point in our DFT code, with a search for lower electronic states (160 atoms): 108 s on 16 vCPUs (AMD EPYC).", "RPBE single point in our DFT code, with a search for lower electronic states (160 atoms): 100 s on 16 vCPUs (AMD EPYC).", "HSE06-D3(BJ) single point in our DFT code, with a search for lower electronic states (160 atoms): 22 s on one H200.", "ωB97M-V single point in our DFT code, with a search for lower electronic states (160 atoms): 75 s on one H200.", "r²SCAN+rVV10 single point in our DFT code, with a search for lower electronic states (160 atoms): 532 s on 32 vCPUs (AMD EPYC).", "rev-vdW-DF2 single points on 4 structures in our DFT code, with a search for lower electronic states (165 atoms): 416 s on 16 vCPUs (AMD EPYC).", "RPBE single points on 4 structures in our DFT code, with a search for lower electronic states (165 atoms): 370 s on 16 vCPUs (AMD EPYC).", "HSE06-D3(BJ) single points on 4 structures in our DFT code, with a search for lower electronic states (165 atoms): 98 s on one H200.", "ωB97M-V single points on 4 structures in our DFT code, with a search for lower electronic states (165 atoms): 326 s on one H200.", "r²SCAN+rVV10 single points on 4 structures in our DFT code, with a search for lower electronic states (165 atoms): 1,334 s on 32 vCPUs (AMD EPYC).", "r²SCAN+rVV10 force constants by finite differences in our DFT code, 5 runs (160 to 165 atoms): 416 to 1,152 s each on 16 vCPUs (AMD EPYC).", "r²SCAN+rVV10 force constants by finite differences in our DFT code, 2 runs (5 atoms): 48 to 110 s each on 8 vCPUs (AMD EPYC).", "single points of a molecule or a capped cluster in HSE06-D3(BJ), ωB97M-V, r²SCAN+rVV10, in a triple-zeta basis, in our DFT code, 7 runs (5 to 19 atoms): 3 to 16 s each on 8 vCPUs (AMD EPYC).", "CCSD(T) of a molecule or a capped cluster in a triple-zeta basis, with MP2 in a quadruple-zeta one, in our DFT code, 4 runs (5 to 14 atoms): 4 to 55 s each on 8 vCPUs (AMD EPYC, Intel Xeon).", "CCSD(T) of a molecule or a capped cluster in a triple-zeta basis, with MP2 in a quadruple-zeta one, in our DFT code, 3 runs (19 atoms): 68 to 132 s each on 16 vCPUs (AMD EPYC, Intel Xeon)."]}